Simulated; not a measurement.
{"formula": "BaMgZn2Al", "space_group": "I-4m2", "property": "optical response and colour of a metal", "method": {"name": "r²SCAN", "program": "dft", "known_error": "In our tests on 21 metals, its reflectance near 633 nm missed the measured one by 4 percentage points in the median, but by 19 to 28 in copper, TiN and AuAl₂, and in an earlier test by 38 in VN."}, "notes": ["The spectrum is that of independent particles, without local fields or spin–orbit coupling. The free electrons' damping isn't calculated, but taken as 0.1 eV. The transitions between bands are smeared by 0.1 eV, and their lifetimes, which would smooth peaks and dips, are left out.", "A reflectance is a flat surface's at normal incidence, and the colour is that of its mirror reflection in daylight. They and ε are means over polarisations. The film is free-standing and has that mean ε, and the sunlight is AM1.5G. The sphere is far smaller than the wavelength, and a value for a range is a mean over photon energy. The dip is the lowest clear local minimum from 390 to 750 nm, and its place is only rough.", "These are the figures of the magnetic order that is given, and can change much with that order. The plasma energy and colour can be far off if the moments are false.", "The lowest plasmon is taken as the first energy at which ε₁ rises through zero with an ε₂ under 2, or under 5 if that zero is sharp. The strongest peak of energy loss can lie far higher. Over 8 eV ε₁ often grazes zero, so the plasmon can be many eV wide, and another zero could have counted. Its energy hasn't been tested against measurement."], "caution": "The crystal's structure or ground state is in some doubt; see the notes after the results.", "values": {"unscreened_plasma_energy_of_free_electrons_eV": 4.31, "least_unscreened_plasma_energy_over_polarisations_eV": 4.25, "polarisation_of_plasmon_and_onset": "none, as they are those of the mean ε", "lowest_plasmon_eV": 10.77, "interband_onset_eV": null, "reflectance_percent": {"450 nm": 58, "550 nm": 60, "633 nm": 56, "650 nm": 55}, "permittivity_at_633_nm": {"ε1": -1.3, "ε2": 22}, "dip_in_reflectance": {"wavelength_nm": 690, "reflectance_percent": 54}, "interband_ε2": {"0.5 eV": 39, "0.75 eV": 38, "1 eV": 37, "1.25 eV": 29, "1.5 eV": 19, "2 eV": 22, "3 eV": 11, "5 eV": 3.9}, "plasmonic_quality_−ε1/ε2_at_633_nm": 0.06, "colour_CIELAB": {"L*": 81, "a*": -2, "b*": 1, "C*": 2}, "sunlight_absorbed_by_an_opaque_piece_percent": 39, "daylight_through_a_10_nm_film_percent": 22, "width_of_hyperbolic_range_eV": 0.0, "absorption_of_a_small_sphere_in_water_um2_per_um3": {"400 to 700 nm": 17, "700 to 1350 nm": 5.8}, "mean_interband_ε2_from_800_to_2500_nm": 32}, "structure": {"cell": {"a": 4.574, "c": 11.401}, "sites": [["Ba", "2a", 0, 0, 0], ["Mg", "2c", 0, 0.5, 0.25], ["Zn", "4e", 0, 0, 0.3819], ["Al", "2d", 0, 0.5, 0.75]], "relaxed_in": "r²SCAN", "starting_structure": "a calculated one from the Alexandria database"}, "ground_state": {"method": "r²SCAN", "program": "dft", "energy_above_hull_meV_per_atom": 24, "magnetic_order": "ferromagnetic", "kind_of_order_is_decided_in_this_method": false}, "notes_on_the_results": {"notes": ["The free electrons' plasma energy is 4.31 eV (4.2 across c and 4.4 along c). With the transitions between bands, the lowest plasmon lies at 10.77 eV, where the mean ε₁ rises through zero and ε₂, with the free electrons' part, is 0.47.", "The mean ε₂ of the transitions between bands is already over 1 at 0.3 eV, the lowest energy that is looked at, so no onset is given. A clear window, in which it stays under 1 just above the plasmon, is looked for only where the plasmon lies under 5 eV.", "The absorption of a small sphere of it in water has no strong, clear peak between 0.5 and 5 eV, but rises to 137 μm² per μm³ by 5 eV. The sphere's plasmon needs ε₁ near −3.5 and a small ε₂.", "From 1.67 eV to 1.95 eV, ε₁ is negative for one polarisation and positive for another. But to count as hyperbolic it has to be larger in size than ε₂ in both, and no such range is 0.05 eV wide. Within that stretch it comes nearest at 1.84 eV, where ε is 1.5 + 21i across c and −4.0 + 17i along c.", "The remaining notes are on the crystal's structure and ground state.", "The magnetic order is undecided, since no order with opposed spins was tried. DFT often gives a metal weak moments that the real one lacks, so this one's may not be real."]}, "run_times": {"this_property": ["r²SCAN single point with independent-particle optics (5 atoms, 864 k-points, 64 bands, k·p interpolation between the k-points, spin-polarised): 99 s on 4 vCPUs (AMD EPYC)."]}}